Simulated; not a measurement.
{"formula": "CsOsTeO6", "space_group": "Imma", "property": "band gap", "method": {"name": "HSE06, without phonons or spin–orbit coupling", "program": "dft", "known_error": "In our one test on a magnet of a 4d or 5d metal HSE06's gap was about 2 eV wider than the measured one, and in 44 magnetic insulators of 3d metals it missed by 0.7 eV on average."}, "notes": ["Whether the gap is direct is judged in the zone of the magnetic cell, which is twice as large as the crystal's primitive cell and folds its bands.", "Spin–orbit coupling, which is left out, may change this gap.", "The remaining notes are on the crystal's structure and ground state.", "The magnetic orders were compared without spin–orbit coupling, which is strong on Os, and can change which is lowest.", "r²SCAN can choose the wrong magnetic order, or give one to a crystal that really has none."], "caution": "The crystal's structure or ground state is in some doubt; see the notes after the results.", "values": {"band_gap_eV": 1.86, "gap_type": "direct", "least_direct_gap_eV": 1.86, "band_gap_with_spin_orbit_eV": null}, "structure": {"cell": {"a": 7.208, "b": 7.234, "c": 10.198}, "sites": [["Cs", "4e", 0, 0.25, 0.619], ["Os", "4c", 0.25, 0.25, 0.25], ["Te", "4a", 0, 0, 0], ["O", "4e", 0, 0.25, 0.3052], ["O", "4e", 0, 0.25, 0.9282], ["O", "16j", 0.1957, 0.0546, 0.1216]], "relaxed_in": "r²SCAN", "starting_structure": "a calculated one from the Alexandria database"}, "ground_state": {"method": "r²SCAN", "program": "dft", "energy_above_hull_meV_per_atom": 0, "band_gap_eV": 0.73, "band_gap_with_spin_orbit_eV": 0.61, "magnetic_order": "antiferromagnetic"}, "notes_on_the_results": {"notes": ["HSE06 with spin–orbit coupling isn't set up here for magnets. The change that the coupling makes in r²SCAN would leave a gap of 1.74 eV, but what it does to this partly filled shell there needn't hold in HSE06.", "The remaining notes are on the crystal's structure and ground state.", "The ground state's band edges weren't searched for again with spin–orbit coupling, so its gap with that may be too wide."]}, "run_times": {"this_property": ["HSE06 single point with band energies (36 atoms, 18 k-points, bands at 9 k-points, spin-polarised): 78 s on 32 vCPUs (Intel Xeon)."]}}